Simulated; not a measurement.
{"formula": "Cu3N", "space_group": "Pm-3m", "property": "the optical frequencies, with the atoms that move in each", "method": {"name": "lattice dynamics at Γ, starting from the crystal as relaxed in PBE", "program": "our DFT code", "run_in": "PBE", "as_run": ["Our DFT code calculated the vibrations at Γ by perturbation theory in PBE, for the relaxed crystal."], "in_general": "The harmonic frequencies at the zone centre of the primitive cell are calculated in the ground state's own method and magnetic order, for a metal or an insulator. They leave out the longitudinal shift, anharmonicity and the rest of the zone, so they can't show that a crystal is stable. Against 15 or more crystals' measurements, r²SCAN's and HSE06's highest frequency was typically 2 or 3% off, more if soft. Our DFT code gives the force constants, or VASP the forces on displaced atoms, from which our own scripts take them. The scripts impose the crystal's symmetry and the acoustic sum rule, and find the modes."}, "notes": ["Our DFT code calculated the vibrations at Γ by perturbation theory in PBE, for the relaxed crystal."], "values": {"lowest_optical_vibration_at_Γ_in_cm⁻¹": 88, "highest_vibration_at_Γ_without_the_longitudinal_shift_in_cm⁻¹": 626}, "structure": {"cell": {"a": 3.827}, "sites": [["Cu", "3c", 0, 0.5, 0.5], ["N", "1b", 0.5, 0.5, 0.5]], "relaxed_in": "PBE", "starting_structure": "a measured one from the Crystallography Open Database"}, "notes_on_the_results": {"notes": ["Optical vibrations at Γ in cm⁻¹, each with the element that has the largest share of its kinetic energy: 88 (×3, 100% Cu), 145 (×3, 88% Cu), 626 (×3, 82% N). In a polar crystal these are the transverse frequencies.", "Each element's frequency in cm⁻¹, if one of its atoms moved in every primitive cell, all in step, with the other atoms held, as a root mean square over sites and directions: Cu 181 and N 568. That leaves out the forces between an atom and its own copies, the nearest 3.8 Å away, so an atom that moved alone could be far faster. The root mean square of all the frequencies at Γ, with the three acoustic ones as zero, is 324 cm⁻¹."]}, "run_times": {"this_calculation": ["Our DFT code, PBE DFPT Γ-point phonons with their ground state (4 atoms, 686 k-points): 17 s on 4 vCPUs (AMD EPYC)."]}}